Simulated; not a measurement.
{"formula": "La2Ir4PdAs3", "space_group": "P-4m2", "property": "relaxed structure and formation energy", "method": {"name": "r²SCAN", "program": "our DFT code", "known_error": "On compounds other than oxides and halides in our tests, it missed measured formation enthalpies by 0.06 eV per atom and volumes by 1.6% on average. Its competing phases and elements may have used any of our builds. Put on one zero, their energies agreed within 0.13 meV per atom in nine of ten, but about one magnetic run in fifty ended in another state."}, "notes": ["A learned potential took the relaxation's first steps, and DFT finished it. No distortion of lower symmetry was looked for, except any that an order of spins or orbitals brings, so the crystal may be unstable against one.", "The values with spin–orbit coupling rest on a further run, with no atom moved. All the others leave it out. In our tests on six compounds, our DFT code and VASP differed by 0.01 eV per atom on average in the coupling's effect on the formation energy.", "The hull is built from a list of measured and predicted phases of these elements, in the same method. Most of those were relaxed by a learned potential and then loosely by DFT, which in a few left the potential's cell as it was.", "In our tests the cohesive energies of 22 transition metals missed by 0.4 eV per atom on average, and a compound carries its elements' errors in proportion.", "The states at the Fermi level are averaged over about 0.1 eV.", "A label such as Ir1 counts that element's sites, in the structure's order.", "Our list of phases has no other structure of this formula, so none was compared."], "structure": {"cell": {"a": 4.24, "c": 10.408}, "sites": [["La", "2g", 0, 0.5, 0.2577], ["Ir", "1a", 0, 0, 0], ["Ir", "1b", 0.5, 0.5, 0], ["Ir", "2g", 0, 0.5, 0.639], ["Pd", "1c", 0.5, 0.5, 0.5], ["As", "1d", 0, 0, 0.5], ["As", "2g", 0, 0.5, 0.8663]], "relaxed_in": "r²SCAN", "before_relaxation": {"source": "a calculated one from the Alexandria database", "space_group": "P-4m2", "cell": {"a": 4.248, "c": 10.558}, "sites": [["La", "2g", 0, 0.5, 0.2586], ["Ir", "1a", 0, 0, 0], ["Ir", "1b", 0.5, 0.5, 0], ["Ir", "2g", 0, 0.5, 0.6419], ["Pd", "1c", 0.5, 0.5, 0.5], ["As", "1d", 0, 0, 0.5], ["As", "2g", 0, 0.5, 0.8672]]}}, "values": {"formation_energy_eV_per_atom": -0.778, "energy_above_hull_meV_per_atom": 100, "cohesive_energy_eV_per_atom": 5.68, "band_gap_eV": 0.0, "states_at_fermi_level_per_eV_per_atom": 0.33, "unenhanced_sommerfeld_coefficient_mJ_per_K2_per_mol_of_atoms": 0.77, "density_g_per_cm3": 12.23, "volume_Å3_per_atom": 18.71, "magnetic_order": "none", "formation_energy_with_spin_orbit_eV_per_atom": -0.765, "band_gap_with_spin_orbit_eV": 0.0, "states_at_fermi_level_with_spin_orbit_per_eV_per_atom": 0.31, "dimensions_of_bonding": 3, "is_polar": false, "nearest_neighbours_Å": {"Ir–As": 2.37, "Ir–Pd": 2.57, "La–Ir": 3.19}, "neighbours": {"La": "8 Ir (4 at 3.19 and 4 at 3.42 Å), 6 As (4 at 3.26 and 2 at 3.29 Å) and 2 Pd at 3.29 Å [LaAs₆ trigonal prism; 1 more As at 4.07 Å]", "Ir1 and Ir2": "4 As at 2.54 Å, 4 Ir at 3.00 Å and 4 La at 3.42 Å [IrAs₄ tetrahedron]", "Ir3": "3 As (1 at 2.37 and 2 at 2.57 Å), 2 Pd at 2.57 Å and 4 La at 3.19 Å", "Pd": "4 Ir at 2.57 Å, 4 As at 3.00 Å and 4 La at 3.29 Å", "As1": "4 Ir at 2.57 Å, 4 Pd at 3.00 Å and 4 La at 3.29 Å", "As2": "5 Ir (1 at 2.37 and 4 at 2.54 Å) and 4 La at 3.26 Å"}, "lowest_mixture_of_other_formulas": [{"formula": "LaIrPdAs2", "space_group": "P4/nmm", "share_of_atoms": 0.5, "formation_energy_eV_per_atom": -1.02, "structure_is_by_analogy": true}, {"formula": "Ir", "share_of_atoms": 0.3}, {"formula": "LaAs", "space_group": "Fm-3m", "share_of_atoms": 0.2, "formation_energy_eV_per_atom": -1.838, "structure_is_from": "the Materials Project"}], "energy_above_that_mixture_meV_per_atom": 100}, "notes_on_the_results": {"notes": ["Through its 6 As, La shares faces with 2 La, edges with 2 La, 9 Ir and 2 Pd, and corners with 8 La (La–As–La 126 to 133°), 10 Ir and 4 Pd. Through their 4 As, Ir1 and Ir2 each share edges with 4 La and 4 Ir, and corners with 8 La and 8 Ir (Ir–As–Ir 113 to 123°). Through its 3 As, Ir3 shares edges with 5 La and 2 Pd, and corners with 2 La, 10 Ir (Ir–As–Ir 109 to 123°) and 4 Pd. Through its 4 As, Pd shares edges with 4 La, 4 Ir and 4 Pd, and corners with 8 La, 8 Ir and 4 Pd (Pd–As–Pd 180°).", "The formation energy is relative to double hcp La, fcc Ir, fcc Pd (ferromagnetic in r²SCAN, unlike the real metal; the moments lower that metal by about 10 meV per Pd atom) and black As (not its usual form).", "No lower state came from starting with parallel or opposed spins."]}, "run_times": {"relaxation_and_ground_state": ["The learned potential PET-MAD, first guess at the structure, which DFT may not use (10 atoms): 12 s on 4 vCPUs (AMD EPYC).", "Our DFT code, r²SCAN single point, 8 runs (10 atoms): from 18 s (200 k-points, light settings) to 40 s (486 k-points) on 4 vCPUs (Intel Xeon), summing to 3.6 min.", "Our DFT code, r²SCAN single point, 3 runs (20 atoms, spin-polarised, light settings): from 16 s (100 k-points) to 76 s (128 k-points) on 16 vCPUs (Intel Xeon), summing to 2.1 min.", "Our DFT code, r²SCAN relaxation (10 atoms, 196 k-points, 7 steps): 69 s on 4 vCPUs (Intel Xeon).", "Our DFT code, r²SCAN single point with band energies (10 atoms, 256 k-points, bands at 126 k-points): 16 s on 16 vCPUs (Intel Xeon).", "Our DFT code, r²SCAN single point with density of states (10 atoms, 147 k-points, 1,176-point k-mesh for the density of states): 46 s on 4 vCPUs (Intel Xeon).", "Our DFT code, r²SCAN+SOC single point with density of states (10 atoms, 147 k-points, 1,176-point k-mesh for the density of states): 64 s on 16 vCPUs (Intel Xeon).", "Together these used 79 vCPU-minutes."]}}